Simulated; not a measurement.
{"material": "amorphous SiO₂/largely crystalline HfO₂ with an oxide layer of 50% Be and 50% Ga", "family": "dipole layers between amorphous silica and largely crystalline hafnia", "design": {"dopant": "Be", "codopant": "Ga", "share": 50}, "added_cations_1e14_per_cm2": {"Be": 3.63, "Ga": 3.63}, "method": "Learned potentials made this structure. NEP89 quenched the two films, and PET-MAD relaxed them, and then, with every mass set to 25 u, melted the middle of the stack at 5000 K, held it at 3200 K for 4.5 ps, cooled it to 1400 K in 9 ps and then to 100 K, and relaxed it. r²SCAN at 500 eV (PAW, Γ point, dipole correction) then relaxed it for up to 12 steps, towards 0.12 eV/Å. Atoms tagged 0 stayed where the potentials put them, and those tagged 2 moved as one body. The undoped stacks' and crystalline oxides' values were calculated beforehand in the DFT code, with the same PAW files. A threshold shift is the vacuum step of a blank, which is the same stack with a layer of HfO₂, less this stack's.", "check_against_measurements": "This method missed its check: for six elements, differences between mean shifts were 0.32 V off, where 0.25 was allowed and predicting no change gives 0.44. That supports a large change's direction, and not its size. The other quantities are unchecked. No measured shift was compared for Be. No measured shift was compared for Ga.", "limits": "There is no silicon channel, gate metal or fixed charge, and the layer was put at the interface by hand. The potentials have no explicit long-range electrostatics. PET-MAD's energies favour large dipoles more than r²SCAN's do, so it probably exaggerates differences between layers. The slab's free faces can set its gap. The melt's height is fixed by an assumed volume for each oxide, which the added thickness mostly repeats.", "note": "This is one small glass. Its step scatters from glass to glass by 0.6 to 1.2 V, depending on the layer, so only the mean of many is a prediction. A state's shares are as the DFT code divides it among the atoms, and another division would give other shares.", "zero_of_the_shifts": "The blank only adds HfO₂ to HfO₂, which should shift nothing, yet its vacuum step lies 0.26 ± 0.05 V from that of the stack with no layer, for an unknown cause. So the zero of these shifts is unsure by about that much, and those from the blank were mostly more negative than the measured ones.", "threshold_shift_of_all_cells_V": {"mean": 0.03, "standard_error": 0.076, "cells": 126, "mean_from_the_stack_with_no_layer": 0.293}, "r2SCAN": {"vacuum_step_hafnia_less_silica_eV": -1.863, "slab_gap_eV": 3.743, "highest_filled_state_shares": {"O": 0.95, "Si": 0.04, "Hf": 0.0, "Be": 0.01, "Ga": 0.0}, "lowest_empty_state_shares": {"O": 0.56, "Si": 0.03, "Hf": 0.27, "Be": 0.01, "Ga": 0.13}, "threshold_shift_V": 0.468, "largest_force_left_eV_per_angstrom": 0.067, "dopants": {"Be": {"effective_coordination_number": 3.0, "oxygen_bond_angstrom": 1.567, "share_of_its_oxygens_on_Si": 0.69, "share_of_its_oxygens_on_Hf": 0.31}, "Ga": {"effective_coordination_number": 3.65, "oxygen_bond_angstrom": 1.836, "share_of_its_oxygens_on_Si": 0.5, "share_of_its_oxygens_on_Hf": 0.57}}, "Si_O_Si_bridges": 41, "oxygens_on_one_Si": 14, "O_O_bonds": 0}, "structure_from_the_learned_potentials": {"cell_angstrom": [10.5, 10.5, 28.0], "elements": "O O Si O Si O O O O O Si Si O O O O O O O Si O O Si O O O O O Si O O O O Si O Si O Si O O Si O O O Si O O O Si O Si Si Si Si Si O O O O O O O O O Si Si Si Si O Si O Si O O O Hf O O O O O O O Hf Hf O O O O O Hf Hf O O O O O O Hf Hf O O Hf O Hf O O Hf Hf O Hf Hf O O Hf O Hf O O Hf O O O O O O Hf O Hf O O Hf O O O Hf O Hf Hf O O Hf Hf O Be Ga Ga O Be O O O Be O Be O O O O O Ga Ga", "tags": "111011001000011111000100110010101011101010011011010000000011000001111111212212121112222111212211112111111221122112221222212122221122111211222112111111111111111111", "positions_angstrom": [[0.447, 3.211, 11.974], [10.354, 4.123, 9.48], [1.885, 0.534, 9.432], [2.556, 7.418, 8.669], [10.38, 2.818, 10.43], [0.932, 2.146, 15.625], [2.048, 0.667, 7.842], [3.734, 3.728, 5.908], [1.269, 9.607, 9.789], [0.396, 8.59, 7.624], [4.088, 7.032, 8.318], [5.14, 9.681, 6.789], [4.251, 5.845, 7.231], [2.15, 1.28, 12.919], [7.503, 0.29, 18.872], [0.066, 7.73, 15.407], [0.316, 7.302, 10.019], [2.269, 5.143, 12.086], [7.866, 5.01, 7.519], [4.957, 4.532, 6.593], [5.914, 10.472, 7.991], [8.238, 0.031, 9.206], [1.022, 4.642, 8.482], [4.654, 8.32, 7.528], [6.477, 1.583, 10.486], [6.67, 8.777, 10.224], [7.579, 8.41, 7.82], [7.849, 2.363, 8.259], [10.15, 9.336, 15.339], [9.134, 9.117, 5.747], [8.97, 2.158, 10.641], [1.551, 3.405, 7.57], [7.081, 4.408, 9.851], [1.189, 8.236, 8.972], [8.769, 7.877, 11.633], [10.28, 7.279, 11.564], [6.572, 6.355, 11.576], [7.139, 3.821, 8.339], [4.656, 4.959, 11.053], [9.204, 5.132, 5.376], [3.116, 4.494, 10.85], [6.347, 9.361, 5.714], [3.873, 10.435, 6.116], [2.33, 4.888, 9.485], [7.147, 7.961, 11.553], [7.524, 7.031, 5.633], [0.893, 4.67, 14.21], [0.914, 1.718, 9.924], [2.306, 0.413, 6.258], [3.181, 0.55, 10.406], [7.704, 5.474, 5.971], [7.001, 9.549, 8.814], [0.225, 5.644, 5.764], [2.143, 3.384, 6.028], [7.676, 8.526, 6.194], [5.615, 3.677, 7.809], [6.231, 4.824, 5.564], [2.024, 1.841, 5.525], [4.916, 6.88, 9.615], [9.807, 1.323, 13.315], [0.423, 7.21, 5.308], [0.58, 5.734, 7.358], [1.295, 9.807, 5.592], [1.266, 4.502, 5.199], [0.193, 8.676, 6.032], [6.333, 4.708, 11.237], [0.788, 4.734, 12.618], [7.822, 1.52, 9.671], [10.153, 5.697, 12.035], [8.503, 0.67, 13.94], [3.169, 2.932, 11.117], [3.347, 1.466, 11.731], [9.168, 6.905, 20.966], [4.264, 10.212, 14.529], [7.418, 9.658, 22.74], [5.671, 8.369, 22.36], [3.87, 8.417, 18.815], [2.173, 4.385, 20.776], [3.09, 7.269, 14.983], [3.922, 1.975, 22.799], [5.475, 5.671, 17.042], [8.961, 2.401, 17.857], [3.868, 2.895, 18.017], [9.174, 3.127, 22.364], [0.42, 0.541, 21.266], [5.676, 4.377, 20.779], [0.424, 1.975, 22.793], [6.466, 3.224, 16.573], [0.253, 8.284, 18.923], [0.778, 3.123, 18.419], [9.169, 8.37, 22.358], [9.016, 9.324, 18.71], [3.916, 9.66, 22.734], [7.42, 7.218, 22.786], [3.624, 5.795, 19.003], [3.842, 0.362, 19.198], [5.664, 8.118, 17.126], [7.273, 8.218, 19.079], [7.42, 5.786, 21.26], [7.252, 1.572, 17.086], [9.895, 10.132, 16.774], [3.425, 2.621, 15.217], [5.608, 9.511, 18.646], [4.7, 4.97, 14.47], [2.083, 9.423, 18.652], [3.917, 7.22, 22.786], [3.92, 4.415, 22.732], [2.495, 4.173, 18.69], [0.327, 1.464, 17.406], [0.416, 9.661, 22.731], [3.918, 5.788, 21.26], [7.217, 6.691, 17.669], [7.622, 5.419, 19.126], [7.424, 1.973, 22.801], [3.921, 0.541, 21.272], [0.422, 4.416, 22.727], [4.75, 3.985, 16.158], [5.674, 9.628, 20.781], [2.171, 6.908, 20.962], [5.674, 3.124, 22.367], [2.173, 1.656, 20.978], [1.998, 7.806, 17.291], [5.67, 6.902, 20.97], [9.139, 5.44, 17.07], [2.168, 9.631, 20.776], [9.172, 4.38, 20.777], [2.173, 3.127, 22.362], [5.673, 1.652, 20.985], [2.693, 0.703, 15.05], [8.09, 1.211, 15.414], [9.171, 1.656, 20.98], [7.422, 0.539, 21.273], [0.472, 5.555, 18.988], [8.827, 7.899, 17.228], [2.578, 4.873, 16.704], [2.169, 8.372, 22.355], [1.146, 9.804, 14.739], [3.888, 7.0, 17.335], [0.419, 5.79, 21.254], [7.425, 4.414, 22.735], [9.164, 9.631, 20.78], [9.336, 4.258, 18.646], [0.126, 6.929, 17.408], [0.421, 7.22, 22.782], [4.823, 6.678, 11.08], [4.124, 6.445, 13.701], [1.59, 7.953, 14.219], [4.795, 1.216, 12.381], [6.332, 2.006, 11.975], [5.418, 0.659, 17.351], [2.209, 0.335, 17.095], [0.838, 7.946, 12.588], [4.212, 1.384, 18.103], [6.449, 8.664, 12.829], [0.625, 1.777, 12.862], [8.946, 9.607, 14.316], [0.386, 0.314, 19.121], [6.532, 3.556, 12.289], [7.137, 0.824, 13.069], [4.061, 7.326, 12.211], [5.591, 10.204, 13.246], [1.875, 3.717, 15.38]]}, "structure_after_r2SCAN": {"cell_angstrom": [10.5, 10.5, 28.0], "elements": "O O Si O Si O O O O O Si Si O O O O O O O Si O O Si O O O O O Si O O O O Si O Si O Si O O Si O O O Si O O O Si O Si Si Si Si Si O O O O O O O O O Si Si Si Si O Si O Si O O O Hf O O O O O O O Hf Hf O O O O O Hf Hf O O O O O O Hf Hf O O Hf O Hf O O Hf Hf O Hf Hf O O Hf O Hf O O Hf O O O O O O Hf O Hf O O Hf O O O Hf O Hf Hf O O Hf Hf O Be Ga Ga O Be O O O Be O Be O O O O O Ga Ga", "tags": "111011001000011111000100110010101011101010011011010000000011000001111111212212121112222111212211112111111221122112221222212122221122111211222112111111111111111111", "positions_angstrom": [[0.451, 3.269, 11.948], [10.346, 4.122, 9.466], [1.881, 0.531, 9.428], [2.556, 7.418, 8.669], [10.374, 2.824, 10.42], [0.944, 2.268, 15.455], [2.048, 0.667, 7.842], [3.734, 3.728, 5.908], [1.277, 9.602, 9.797], [0.396, 8.59, 7.624], [4.088, 7.032, 8.318], [5.14, 9.681, 6.789], [4.251, 5.845, 7.231], [2.163, 1.352, 12.86], [7.513, 0.476, 18.734], [0.094, 7.856, 15.301], [0.285, 7.301, 9.979], [2.251, 5.192, 12.056], [7.866, 5.01, 7.519], [4.957, 4.532, 6.593], [5.914, 10.472, 7.991], [8.234, 0.029, 9.223], [1.022, 4.642, 8.482], [4.654, 8.32, 7.528], [6.462, 1.611, 10.457], [6.64, 8.795, 10.226], [7.579, 8.41, 7.82], [7.849, 2.363, 8.259], [10.183, 9.46, 15.222], [9.134, 9.117, 5.747], [8.962, 2.172, 10.637], [1.551, 3.405, 7.57], [7.066, 4.427, 9.848], [1.189, 8.236, 8.972], [8.757, 7.933, 11.612], [10.255, 7.317, 11.518], [6.566, 6.386, 11.58], [7.139, 3.821, 8.339], [4.641, 5.012, 11.078], [9.204, 5.132, 5.376], [3.108, 4.532, 10.839], [6.347, 9.361, 5.714], [3.873, 10.435, 6.116], [2.326, 4.914, 9.474], [7.137, 7.989, 11.55], [7.524, 7.031, 5.633], [0.856, 4.791, 14.161], [0.909, 1.71, 9.946], [2.306, 0.413, 6.258], [3.193, 0.57, 10.379], [7.704, 5.474, 5.971], [7.001, 9.549, 8.814], [0.225, 5.644, 5.764], [2.143, 3.384, 6.028], [7.676, 8.526, 6.194], [5.615, 3.677, 7.809], [6.231, 4.824, 5.564], [2.024, 1.841, 5.525], [4.967, 6.852, 9.573], [9.821, 1.375, 13.24], [0.423, 7.21, 5.308], [0.58, 5.734, 7.358], [1.295, 9.807, 5.592], [1.266, 4.502, 5.199], [0.193, 8.676, 6.032], [6.318, 4.741, 11.231], [0.759, 4.804, 12.571], [7.818, 1.524, 9.668], [10.111, 5.74, 11.981], [8.51, 0.733, 13.846], [3.185, 2.971, 11.069], [3.359, 1.508, 11.68], [9.174, 7.099, 20.817], [4.277, 10.289, 14.486], [7.424, 9.852, 22.59], [5.677, 8.563, 22.211], [3.882, 8.611, 18.669], [2.179, 4.579, 20.627], [3.126, 7.414, 14.888], [3.928, 2.169, 22.649], [5.471, 5.849, 16.901], [8.97, 2.581, 17.723], [3.904, 3.088, 17.898], [9.181, 3.32, 22.215], [0.426, 0.735, 21.116], [5.682, 4.571, 20.63], [0.43, 2.169, 22.644], [6.516, 3.414, 16.38], [0.259, 8.468, 18.799], [0.801, 3.318, 18.218], [9.175, 8.564, 22.209], [9.025, 9.5, 18.569], [3.922, 9.853, 22.585], [7.426, 7.411, 22.637], [3.63, 5.985, 18.864], [3.85, 0.556, 19.054], [5.673, 8.308, 16.98], [7.271, 8.402, 18.932], [7.426, 5.98, 21.111], [7.263, 1.765, 16.949], [9.943, 10.276, 16.644], [3.453, 2.765, 15.114], [5.615, 9.7, 18.496], [4.736, 5.117, 14.322], [2.087, 9.605, 18.517], [3.923, 7.413, 22.637], [3.926, 4.608, 22.583], [2.513, 4.358, 18.55], [0.323, 1.642, 17.252], [0.422, 9.854, 22.581], [3.925, 5.982, 21.111], [7.224, 6.88, 17.518], [7.641, 5.615, 18.97], [7.43, 2.167, 22.652], [3.927, 0.735, 21.123], [0.428, 4.61, 22.578], [4.784, 4.156, 16.015], [5.68, 9.822, 20.632], [2.177, 7.101, 20.813], [5.681, 3.317, 22.217], [2.179, 1.849, 20.829], [2.007, 7.994, 17.167], [5.676, 7.095, 20.82], [9.193, 5.595, 16.926], [2.174, 9.825, 20.627], [9.179, 4.574, 20.627], [2.179, 3.321, 22.213], [5.679, 1.846, 20.836], [2.728, 0.835, 14.954], [8.105, 1.302, 15.314], [9.177, 1.85, 20.831], [7.428, 0.732, 21.124], [0.484, 5.733, 18.872], [8.845, 8.064, 17.103], [2.584, 5.04, 16.573], [2.175, 8.565, 22.206], [1.177, 9.92, 14.619], [3.896, 7.191, 17.195], [0.425, 5.984, 21.105], [7.431, 4.608, 22.585], [9.17, 9.824, 20.63], [9.358, 4.438, 18.498], [0.146, 7.099, 17.295], [0.427, 7.414, 22.633], [4.822, 6.72, 11.031], [4.14, 6.597, 13.59], [1.612, 8.071, 14.121], [4.796, 1.267, 12.351], [6.324, 2.039, 11.939], [5.427, 0.863, 17.214], [2.218, 0.512, 16.971], [0.837, 7.981, 12.512], [4.237, 1.581, 17.972], [6.436, 8.681, 12.836], [0.644, 1.852, 12.833], [8.945, 9.678, 14.228], [0.392, 0.509, 18.976], [6.513, 3.581, 12.279], [7.139, 0.857, 12.987], [4.03, 7.454, 12.089], [5.592, 10.247, 13.197], [1.899, 3.845, 15.274]]}, "run_times": ["melt and quench of 2 cells with the learned potential PET-MAD, 64 runs (162 atoms): 2,162 to 5,181 s each on 4 vCPUs (AMD EPYC, Intel Xeon).", "r²SCAN relaxation, 127 runs (162 atoms): 99 to 544 s each on 16 vCPUs (AMD EPYC, Intel Xeon).", "HSE06 single point, 4 runs (162 atoms): 390 to 727 s each on 16 vCPUs (AMD EPYC, Intel Xeon)."]}